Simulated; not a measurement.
{"formula": "VNiRuPt", "space_group": "Pmmm", "property": "magnetic ground state among collinear orders", "method": {"name": "r²SCAN", "program": "dft", "known_error": "On metals of V to Ni other than oxides and halides in our tests, it told rightly whether a magnet has a net moment or is an antiferromagnet in 82 of 96, made strong magnets' net moments 14% too large on average, and gave moments to 13 of 22 that have no magnetic order. Its competing phases and elements may have used any of our builds. Put on one zero, their energies agreed within 0.13 meV per atom in nine of ten, but about one magnetic run in fifty ended in another state."}, "notes": ["The moments are spins alone, and a site's is that within a sphere whose radius is about 0.4 of its atom's shortest bond.", "The values with spin–orbit coupling rest on a further run, with no atom moved and the spins started along c. All the others leave it out.", "Moments that are too large can reverse the polarisation's sign, as they do in iron.", "In our tests r²SCAN made most magnetic metals' net moments too large, a few by over half. A weak moment can be several times too large, and even a large one may not be real.", "The magnetic orders were compared without spin–orbit coupling, which is strong on Ru, and can change which is lowest."], "caution": "Some of these results are doubtful; see the notes after them.", "values": {"magnetic_order": "ferrimagnetic", "kind_of_order_is_decided_in_this_method": true, "net_moment_μB_per_formula_unit": 0.65, "magnetisation_T": 0.14, "site_moments_μB": {"V": -0.94, "Ni": 0.7, "Ru": 0.85, "Pt": 0.19}, "spin_polarisation_at_fermi_level_percent": -58, "with_spin_orbit": {"sizes_of_spin_moments_μB": {"V": 0.9, "Ni": 0.67, "Ru": 0.8, "Pt": 0.19}, "net_spin_moment_μB_per_formula_unit": 0.63}, "without_it_on_the_same_k_points": {"sizes_of_spin_moments_μB": {"V": 0.94, "Ni": 0.69, "Ru": 0.84, "Pt": 0.19}, "net_spin_moment_μB_per_formula_unit": 0.65}, "list_of_orders": [{"order": "the ground state's order (spins opposed in all of the Ru–V pairs at 2.58 Å, all of the Ni–V pairs at 2.71 Å, none of the V–V pairs at 3.57 Å, none of the Ni–Ni pairs at 3.57 Å and none at 3.74 Å)", "energy_meV_per_magnetic_atom": 0}, {"order": "Ru opposed to V (spins opposed in all of the Ru–V pairs at 2.58 Å and none of the V–V pairs at 3.57 Å) (0.4 μB on V, no moment on Ni and 0.2 μB on Ru)", "energy_meV_per_magnetic_atom": 21}, {"order": "spins opposed in all of the V–V pairs at 3.57 Å (0.3 μB on V, no moment on Ni and no moment on Ru)", "energy_meV_per_magnetic_atom": 22}]}, "structure": {"cell": {"a": 3.569, "b": 3.732, "c": 3.942}, "sites": [["V", "1a", 0, 0, 0], ["Ni", "1g", 0, 0.5, 0.5], ["Ru", "1f", 0.5, 0.5, 0], ["Pt", "1d", 0.5, 0, 0.5]], "relaxed_in": "r²SCAN", "starting_structure": "a calculated one from the Alexandria database"}, "ground_state": {"method": "r²SCAN", "program": "dft", "energy_above_hull_meV_per_atom": 18}, "notes_on_the_results": {"notes": ["By their coarse meshes of k-points, the list's energies can be several meV off.", "The polarisation is averaged over about 0.1 eV, and is negative since it favours the minority spin.", "Spins are opposed in all of the Ru–V pairs at 2.58 Å and in none of the Ni–Ru pairs at 2.66 Å.", "This is the lowest state found from 15 collinear starts. The list's distances and energies, per V or Ni or Ru atom, are from rougher runs with fewer k-points, on the structure relaxed from parallel spins. Some spins of a parallel start turned over by themselves, so there is no relaxed parallel state to compare with. The list leaves out further states, from +22 up."]}}